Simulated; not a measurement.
{"formula": "Mg3Ag2Al4", "space_group": "C2/m", "property": "Bader charges", "method": {"name": "r²SCAN, with Bader's analysis of the density", "program": "our DFT code", "known_error": "In our tests on over 100 crystals, our DFT code's and VASP's mean charges of an element differed by 0.01 e in the median, and by about 0.3 e at most, in perchlorates, where our DFT code's match a calculation with all the electrons."}, "notes": ["Sites are numbered by element in the order of the structure's list, and are given only where an element's atoms differ by 0.05 e or more.", "A Bader charge is not an oxidation state: in a salt it's usually smaller, and in an alloy it also counts how the atoms share the space.", "Our own script averages the atoms' charges, and gives any maximum of the density on a bond between two like atoms of a non-metal or metalloid to those atoms.", "Electrons between the atoms, as in an electride, count as an atom's unless the density has a maximum there."], "structure": {"cell": {"a": 17.182, "b": 3.011, "c": 7.09, "beta": 111.76}, "sites": [["Mg", "2a", 0, 0, 0], ["Mg", "4i", 0.1226, 0, 0.4403], ["Ag", "4i", 0.3489, 0, 0.8736], ["Al", "4i", 0.2841, 0, 0.1812], ["Al", "4i", 0.4513, 0, 0.2957]], "relaxed_in": "r²SCAN", "starting_structure": "a calculated one from the Alexandria database"}, "values": {"mean_charges_e": {"Mg": 1.5, "Ag": -1.73, "Al": -0.26}, "charges_of_unlike_sites_e": {"Al1": 0.13, "Al2": -0.65}, "mean_basin_volumes_Å3": {"Mg": 7.1, "Ag": 30.2, "Al": 22.1}}, "ground_state": {"method": "r²SCAN", "program": "our DFT code", "energy_above_hull_meV_per_atom": 120, "magnetic_order": "none"}, "run_times": {"this_property": ["Our DFT code, r²SCAN single point with Bader charges (9 atoms, 512 k-points): 15 s on 16 vCPUs (AMD EPYC)."]}}